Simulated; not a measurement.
{"defect": "interstitial O", "place": "0.2 Å into the amorphous Al₂O₃ from interface 1, the upper (110) face of In₀.₅Ga₀.₅As under Al₂O₃", "stack": "Al₂O₃ on In₀.₅Ga₀.₅As(110)", "series": ["interstitial O in a stack of Al₂O₃ on In₀.₅Ga₀.₅As(110), by its depth at interface 1, the upper (110) face of In₀.₅Ga₀.₅As under Al₂O₃"], "model": "The clean cell has 262 atoms and is 11.8 × 12.5 Å in the plane. It repeats 18 Å of In₀.₅Ga₀.₅As and 12 Å of amorphous Al₂O₃, with no vacuum. The cell is a periodic stack of 18 Å of In₀.₅Ga₀.₅As(110), at its own r²SCAN lattice in the plane, and 12 Å of amorphous Al₂O₃, of about 3.2 g/cm³. The alloy is ordered, with In and Ga in alternate (110) planes, and Ga in the outer ones. The channel's two faces have 8 Ga–O, 4 As–Al, 2 Ga–H and 2 As–H bonds. The film has just enough oxygen to close every shell. The learned potentials NEP89 and PET-MAD melted the film and cooled it over about 110 ps, with restraints that kept the faces' chosen bonds, the layers and a small dipole, and kept it from crystallising. It was chosen from several such quenches for a clean gap and a weak field in the channel, in r²SCAN. r²SCAN made and undid 12 defects in it, to let it settle, and relaxed its atoms and its period. A real interface has many local structures, and this is only one model. Its faces' As was allowed to bond to the film's metal but not to O, which sets a large dipole. Six As and two Ga atoms there are threefold. In HSE06 the film's bands, and probably its defects' levels with them, lie 1.5 eV lower against the channel than on a cation-terminated (001) face, and the barrier for electrons is 1.2 eV in place of 2.8. Measured barriers are nearer the latter.", "method": "Plane-wave PAW DFT in our DFT code, with waves that fade out about a cutoff of 510 eV and end at 561, the one k-point (¼, ¼, ¼) and 0.01 eV of Gaussian smearing. The meta-GGA r²SCAN and the screened hybrid HSE06 each relaxed all the atoms, at a fixed lattice. The learned potential PET-MAD, which knows no charge, relaxed 78 starts near this site and proposed 27 forms. Rough neutral single points, and then the relaxed states' orbitals, suggested which charges could be stable with the Fermi level between about -1.6 and 1.3 eV on HSE06's scale below. No charge past ±4 was tried, nor past ±2 in a cell that differs from the clean one only by an O atom or an added H. r²SCAN relaxed the likeliest forms, and some that were built by rule, with the charge +2, +1, 0, −1 or −2. In each charge that it held, it also relaxed any new form among the lowest two that another learned potential found from those forms and 32 or more distortions. That search had two rounds, whose starts and forms are counted together, repeats included. The second had more and other distortions, and handed up to twice as many forms to r²SCAN. Where the added atom had taken a like atom's site, the atoms were numbered anew so that the interstitial comes last, if that centred the model of the images better or let a lower form at the same place count. HSE06 relaxed the lowest of them and further starts, with the charge +1, 0, −1 or −2. Each charge's lowest state was then solved again, in every functional, with a free spin and a search for lower electronic states. A charge counts only if it stays at the defect. Its periodic images are removed by this study's own solution of Komsa and Pasquarello's model, with a Gaussian charge and a fitted dipole between layers of calculated permittivity, lined up at the far atoms. As a check, HSE06 relaxed each state again in a cell of twice the area, without that search. A layer's band edges are calculated apart, in the same functional on a k-mesh, and lined up by the potential at its inner atoms. They are the bulk material's, and lack a thin layer's confinement, though a monolayer's are those of the lone sheet. A crystal's have r²SCAN's shift from spin–orbit coupling, which nothing else has, and a glass's lie in the tails of its bands. No energy has vibrations or temperature.", "known_errors": "Against 10 measured levels of dangling bonds at Si and SiC under SiO₂, HSE06 was 0.58 eV off on average (28% of the gap). That failed our check, as it did no better between like cases than predicting no change. On Si its +1/0 levels were on average 0.31 eV too low (28%), and its 0/−1 levels 0.13 eV too high (12%). On SiC those of a C adatom over a second-layer C, which may not be the measured centre, were 2.01 eV too high (62%). Against 46 measured levels of main-group defects in bulk crystals, placed in the middle of such stacks' channels, HSE06 gave a value for 43, and was 0.13 eV off on average (7% of the gap). That missed our marks, but beat predicting no change between like cases. Against 24 measured levels of transition metals placed likewise, HSE06 was 0.18 eV off on average (13% of the gap). That passed our check. Against 9 measured levels in insulators, which are less surely assigned, HSE06 gave a value for 7, and was 0.54 eV off on average (8% of the insulator's calculated gap), mostly too low. That missed our marks, but beat predicting no change between like cases. Against 36 measured valence offsets at insulators, HSE06 was 0.73 eV off on average (36% of their size), mostly too low. That missed our marks, but beat predicting no change between like cases. HSE06's isotropic hyperfine couplings were a median of 22% from 9 measured ones. That missed our marks, but beat predicting no change between like cases. This stack's HSE06 barrier for holes from In₀.₅Ga₀.₅As into amorphous Al₂O₃, as a mean over its interfaces, is 1.04 eV (39%) over one laboratory's measurement. This stack's HSE06 barrier for electrons from the valence edge of In₀.₅Ga₀.₅As into amorphous Al₂O₃, as a mean over its interfaces, is 1.63 eV (48%) under the median of 2 laboratories' measurements. A 4×4 k-mesh moved r²SCAN's formation energies of seven defects by up to 0.03 eV (about 1%) in a stack on Si that is 12 Å wide, and a Si vacancy's by 0.18 eV (about 5%) in one of 11 Å. The search for forms had one round unless the method says two, and it can miss a lower one, above all in a glass. After one round, a harder search put some charge over 0.1 eV lower in r²SCAN in 18 of 70 random defects, by 0.55 eV on average (19% of those formation energies) and up to 1.3. After two, a third round did so in 8 of 50 others, by 0.47 eV on average (23% of those formation energies) and up to 1.0. A state with fewer than two unpaired electrons had our DFT code's light search for lower electronic states, and its standard one lowered none of 180 such states. In 139 defects, VASP's r²SCAN levels on the same structures differed by 0.02 eV on average (0.8% of the first layer's HSE06 gap).", "notes": ["In HSE06's charge 0, −1 and −2 the stack has rebonded well beyond the defect, and an atom over 5 Å away has moved by over 1 Å. Its energy and levels include that rearrangement.", "A cell of twice the area moves HSE06's energy of charge 0 by +0.18 eV and −2 by -0.53 eV, so the values aren't converged to better than that.", "In a cell of twice the area, charge −2 relaxed to other bonds, which is part of its change there.", "The defect may have further levels in its own layer's wider gap, since a charge whose orbital lies in the bands of In₀.₅Ga₀.₅As can't be kept on it here.", "In charge −2 it lies 2.4 Å into the amorphous Al₂O₃ from interface 1, the upper (110) face of In₀.₅Ga₀.₅As under Al₂O₃.", "At a level outside the gap of In₀.₅Ga₀.₅As, one of the two charges would in time give its carrier to those bands. It stays at the defect here, since this thin cell's gap is wider or its own atoms hold it."], "conventions": "Edges, levels and orbitals count from each functional's own valence edge of In₀.₅Ga₀.₅As, where that layer comes nearest to the defect. A formation energy has the Fermi level there, and exchanges atoms with O₂ molecules. Atoms keep their numbers in the clean stack. The near atoms' places count from the defect's centre, with z across the layers. Each is at its periodic image nearest that, so a bond may cross the cell's edge. An IAO charge is an atom's charge in our DFT code's intrinsic atomic orbitals. A distortion includes any shift of whole layers against each other, which so small a cell can exaggerate.", "band_edges_eV": {"HSE06": {"In₀.₅Ga₀.₅As": {"valence": 0.0, "conduction": 0.52}, "amorphous Al₂O₃": {"valence": -4.1, "conduction": 1.34}}, "HISS": {"In₀.₅Ga₀.₅As": {"valence": 0.0, "conduction": 0.84}, "amorphous Al₂O₃": {"valence": -4.69, "conduction": 1.82}}, "TASK": {"In₀.₅Ga₀.₅As": {"valence": 0.0, "conduction": 0.83}, "amorphous Al₂O₃": {"valence": -3.77, "conduction": 2.35}}, "r²SCAN": {"In₀.₅Ga₀.₅As": {"valence": 0.0, "conduction": 0.19}, "amorphous Al₂O₃": {"valence": -3.48, "conduction": 0.9}}, "G₀W₀ from HSE06, in the bulk crystal, on HSE06's scale, with no like correction to the defect's levels": {"known_error": "G₀W₀'s edges aren't shown to be better than the hybrids'. It has no vertex terms or vibrations, its gap of Si is 1.41 eV, or 26% over the 1.12 measured at room temperature, and a start from r²SCAN made seven crystals' gaps 6 to 15% narrower.", "In₀.₅Ga₀.₅As": {"valence": -0.53, "conduction": 0.14}}}, "lowest held charges as the Fermi level rises through the gap of In₀.₅Ga₀.₅As": {"HSE06": ["0", "−2"], "TASK": ["−2"], "r²SCAN": ["−2"]}, "charge_transition_levels": [{"charges": "0/−1", "eV": {"HSE06": 1.42, "HISS": 1.54, "TASK": 1.33, "r²SCAN": 1.1}, "against In₀.₅Ga₀.₅As": {"over the conduction edge": ["HSE06", "HISS", "TASK", "r²SCAN"]}, "in_HSE06": {"both_charges_can_be_the_lowest": false, "mass_weighted_distortion_angstrom_root_u": 22.1, "that without the shift of the whole In₀.₅Ga₀.₅As against the rest": 19.7, "note": "The two charges differ in their bonds, so the distortion and any relaxation energy include that rebonding, which may have a barrier.", "from the edges of In₀.₅Ga₀.₅As, eV": {"over_valence": 1.42, "under_conduction": -0.9}, "from the edges of amorphous Al₂O₃, eV": {"over_valence": 5.52}, "eV in a cell of twice the area": 1.28}}, {"charges": "0/−2", "against In₀.₅Ga₀.₅As": {"in the gap": ["HSE06", "HISS"], "under the valence edge": ["TASK", "r²SCAN"]}, "in_HSE06": {"both_charges_can_be_the_lowest": true, "mass_weighted_distortion_angstrom_root_u": 33.2, "note": "The two charges differ in their bonds, so the distortion and any relaxation energy include that rebonding, which may have a barrier.", "from the edges of In₀.₅Ga₀.₅As, eV": {"under_conduction": 0.49}, "from the edges of amorphous Al₂O₃, eV": {"over_valence": 4.13, "under_conduction": 1.31}, "eV in a cell of twice the area": -0.33}}, {"charges": "−1/−2", "against In₀.₅Ga₀.₅As": {"under the valence edge": ["HSE06", "HISS", "TASK", "r²SCAN"]}, "in_HSE06": {"both_charges_can_be_the_lowest": false, "mass_weighted_distortion_angstrom_root_u": 22.1, "note": "The two charges differ in their bonds, so the distortion and any relaxation energy include that rebonding, which may have a barrier.", "from the edges of In₀.₅Ga₀.₅As, eV": {"under_conduction": 1.88}, "from the edges of amorphous Al₂O₃, eV": {"over_valence": 2.74, "under_conduction": 2.7}, "at the fixed atoms of charge −1": {"vertical_level_eV": 1.02, "relaxation_energy_eV": 2.38}, "eV in a cell of twice the area": -1.93}}], "charge_states": [{"charge": "0", "formation_energy_eV": {"HSE06": -3.89, "HISS": -4.11, "r²SCAN": -4.09}, "in_HSE06": {"net_spin_moment_mu_B": 0, "atoms": [{"atom": "O263", "bonds_angstrom": {"Al258": 1.784, "Al238": 1.793, "In90": 2.247}, "bond_angles_degrees": [91.9, 116.3, 146.8], "iao_charge": -0.89}, {"atom": "As74", "bonds_angstrom": {"As102": 2.422, "Ga75": 2.506, "Ga78": 2.509, "In63": 2.737}, "bond_angles_degrees": [96.4, 97.2, 106.7, 107.6, 117.9, 131.8], "iao_charge": -0.04, "iao_charge_in_the_clean_stack": -0.17}, {"atom": "In90", "bonds_angstrom": {"O263": 2.247, "As102": 2.536, "As92": 2.555, "As95": 2.589}, "bond_angles_degrees": [99.7, 101.6, 106.4, 113.2, 117.2, 117.7], "iao_charge": 0.49, "iao_charge_in_the_clean_stack": 0.24}, {"atom": "As97", "bonds_angstrom": {"Ga101": 2.434, "Ga98": 2.502, "In85": 2.572}, "bond_angles_degrees": [91.5, 99.8, 111.9], "iao_charge": -0.27, "iao_charge_in_the_clean_stack": -0.24}, {"atom": "Al234", "bonds_angstrom": {"O115": 1.769, "O113": 1.783, "O176": 1.811, "O245": 1.884}, "bond_angles_degrees": [85.1, 95.0, 103.5, 107.9, 110.3, 144.4], "iao_charge": 1.3, "iao_charge_in_the_clean_stack": 1.15}, {"atom": "Al168", "bonds_angstrom": {"O262": 1.687, "O227": 1.751, "O187": 1.765, "O199": 1.81}, "bond_angles_degrees": [101.0, 108.4, 108.4, 108.5, 111.1, 118.6], "iao_charge": 1.35, "iao_charge_in_the_clean_stack": 1.34}, {"atom": "O217", "bonds_angstrom": {"Al125": 1.68, "Al210": 1.695}, "bond_angles_degrees": [111.1], "iao_charge": -0.95, "iao_charge_in_the_clean_stack": -0.91}, {"atom": "O187", "bonds_angstrom": {"Al168": 1.765, "Al189": 1.803, "Al148": 1.83}, "bond_angles_degrees": [112.4, 118.7, 128.2], "iao_charge": -0.9, "iao_charge_in_the_clean_stack": -0.87}], "new_bonds_angstrom": {"As74–As102": 2.42, "In90–O263": 2.25, "Ga104–O193": 2.07, "Al123–O150": 2.12, "Al222–O256": 2.06, "Al238–O263": 1.79, "Al258–O263": 1.78}, "broken_bonds_angstrom": {"As97–Al234": 3.3, "Al168–O217": 3.47, "O187–Al238": 2.86, "Al238–O262": 3.5, "O256–Al258": 3.35}, "largest_move_of_a_host_atom_angstrom": {"within 5 Å": 1.8, "beyond": 1.25}, "included_correction_for_periodic_images_eV": -0.1, "near_atoms_angstrom": {"O263": [0.0, 0.0, 0.0], "Al258": [1.02, -0.25, 1.44], "Al238": [-1.23, 0.9, 0.95], "In90": [-0.06, 0.27, -2.23], "O232": [-0.07, 0.88, 2.35], "O114": [-1.26, 2.47, 0.16], "O115": [-1.73, -2.12, 0.85], "O245": [0.92, -1.96, 1.94], "O124": [2.53, 0.72, 1.61], "O155": [-2.67, 0.25, 1.72], "Ga107": [-2.61, -1.83, -0.96], "Al234": [-0.32, -3.15, 1.17], "As102": [2.42, 0.39, -2.72], "As92": [-1.13, -1.92, -2.98], "Al243": [-2.67, -1.44, 2.19], "O111": [3.71, -1.11], "As108": [-3.8, 0.4, -0.91], "Al189": [-0.59, 3.73, 1.18], "As95": [-1.09, 2.47, -3.14], "Ga101": [3.39, -1.76, -1.81], "Al148": [-0.22, 2.15, 3.73], "As97": [2.13, -3.67, -0.99], "O187": [3.15, 2.7], "O113": [-0.51, -4.73, 0.36], "O176": [-0.64, -4.07, 2.69], "In85": [0.75, -3.79, -3.16], "O262": [-4.15, 2.58, 1.87], "Al168": [-3.09, 3.39], "As74": [2.61, 0.38, -5.13], "O227": [-3.56, 2.71, 4.46], "Al210": [5.33, 3.01, 1.95], "Ga75": [3.88, -1.77, -5.34], "Ga98": [3.42, -5.8, -1.18], "O199": [-3.52, 5.15], "Ga78": [3.89, 2.53, -5.32], "In63": [0.72, 0.37, -7.11], "O217": [5.91, 4.42, 1.22], "Al125": [-5.23, 5.44, 2.35]}}, "change of HSE06's formation energy in a cell of twice the area, eV": 0.18, "higher_forms_without_the_electronic_search": {"r²SCAN": [{"eV_higher": 0.4, "net_spin_moment_mu_B": 0, "new_bonds_angstrom": {"As74–As102": 2.44, "In90–O263": 2.17, "Ga107–O263": 2.01, "Al123–O150": 2.12, "Al238–O263": 1.75}, "broken_bonds_angstrom": {"As74–In90": 3.82, "As97–Al234": 3.11, "O150–Al167": 2.46, "Al168–O217": 3.49, "O187–Al238": 2.99, "Al238–O262": 3.68}}, {"eV_higher": 0.83, "net_spin_moment_mu_B": 0, "new_bonds_angstrom": {"As74–As102": 2.42, "In90–O263": 2.05, "H110–Al204": 1.92, "Al222–O256": 2.05, "Al258–O263": 1.69}, "broken_bonds_angstrom": {"As74–In90": 4.06, "As97–Al234": 3.26, "O256–Al258": 3.46}}, {"eV_higher": 1.02, "net_spin_moment_mu_B": 0, "new_bonds_angstrom": {"As102–O263": 1.79, "Al222–O256": 2.05, "Al258–O263": 1.71}, "broken_bonds_angstrom": {"O256–Al258": 3.32}}, {"eV_higher": 1.08, "net_spin_moment_mu_B": 0, "new_bonds_angstrom": {"As102–O263": 1.96, "Al123–O150": 2.13, "Al222–O256": 2.13, "Al238–O263": 1.88, "Al258–O263": 1.8}, "broken_bonds_angstrom": {"Al168–O217": 3.49, "O187–Al238": 2.89, "Al238–O262": 3.61, "O256–Al258": 3.13}}, {"net_spin_moment_mu_B": 0, "new_bonds_angstrom": {"Ga106–O263": 1.95, "As108–O263": 1.85, "Al238–O263": 1.92}, "broken_bonds_angstrom": {"Ga106–As108": 3.44, "O187–Al238": 2.64}}]}}, {"charge": "−1", "formation_energy_eV": {"HSE06": -2.47, "HISS": -2.57, "r²SCAN": -2.99}, "in_HSE06": {"net_spin_moment_mu_B": 1, "atoms": [{"atom": "O263", "bonds_angstrom": {"Al258": 1.729, "Al238": 1.737}, "bond_angles_degrees": [94.2], "iao_charge": -0.95}, {"atom": "As102", "bonds_angstrom": {"Ga101": 2.452, "Ga100": 2.49, "In90": 2.538}, "bond_angles_degrees": [103.4, 120.8, 122.1], "iao_charge": -0.05, "iao_charge_in_the_clean_stack": -0.29}, {"atom": "O150", "bonds_angstrom": {"Al143": 1.775, "Al127": 1.891, "Al123": 2.103}, "bond_angles_degrees": [88.3, 118.3, 141.2], "iao_charge": -0.89, "iao_charge_in_the_clean_stack": -0.89}, {"atom": "Al167", "bonds_angstrom": {"O151": 1.743, "O130": 1.761, "O159": 1.798, "O214": 1.802}, "bond_angles_degrees": [89.9, 92.9, 101.9, 108.7, 113.2, 149.5], "iao_charge_in_the_clean_stack": 1.34}, {"atom": "Al168", "bonds_angstrom": {"O262": 1.682, "O227": 1.753, "O187": 1.758, "O199": 1.808}, "bond_angles_degrees": [101.3, 106.5, 109.2, 109.7, 111.1, 118.0], "iao_charge": 1.35, "iao_charge_in_the_clean_stack": 1.34}, {"atom": "O217", "bonds_angstrom": {"Al125": 1.675, "Al210": 1.69}, "bond_angles_degrees": [112.6], "iao_charge": -0.95, "iao_charge_in_the_clean_stack": -0.91}, {"atom": "O187", "bonds_angstrom": {"Al168": 1.758, "Al189": 1.808, "Al148": 1.818}, "bond_angles_degrees": [113.6, 117.7, 127.5], "iao_charge": -0.9, "iao_charge_in_the_clean_stack": -0.87}, {"atom": "Al238", "bonds_angstrom": {"O263": 1.737, "O114": 1.76, "O155": 1.785, "O232": 1.853}, "bond_angles_degrees": [88.3, 100.4, 111.0, 111.3, 117.0, 123.3], "iao_charge": 1.31, "iao_charge_in_the_clean_stack": 1.34}], "new_bonds_angstrom": {"Al123–O150": 2.1, "Al222–O256": 2.13, "Al238–O263": 1.74, "Al258–O263": 1.73}, "broken_bonds_angstrom": {"O150–Al167": 2.45, "Al168–O217": 3.46, "O187–Al238": 2.93, "Al238–O262": 3.54, "O256–Al258": 3.29}, "largest_move_of_a_host_atom_angstrom": {"within 5 Å": 1.19, "beyond": 1.15}, "hirshfeld_spins": {"As102": 0.62}, "hyperfine_couplings_MHz": [{"atom": "As102", "isotope": "As-75", "isotropic": 131.9, "principal_values": [-94.7, -89.6, 580.1]}, {"atom": "As74", "isotope": "As-75", "isotropic": 72.1, "principal_values": [51.5, 53.9, 110.8]}, {"atom": "Ga101", "isotope": "Ga-69", "isotropic": -78.4, "principal_values": [-79.5, -78.4, -77.2]}, {"atom": "As89", "isotope": "As-75", "isotropic": 17.7, "principal_values": [-2.2, -1.1, 56.5]}], "localised_orbitals": [{"eV": 1.0, "spin": "down", "filling": 0.0, "share_on_the_near_atoms": 0.62, "largest_shares": {"As102": 0.47}}], "included_correction_for_periodic_images_eV": 0.02, "near_atoms_angstrom": {"O263": [0.09, -0.22, 0.16], "Al238": [-1.09, 0.79, 0.94], "Al258": [1.1, -0.34], "O232": [0.02, 0.85, 2.42], "O114": [-1.2, 2.36, 0.16], "As102": [2.25, 0.72, -1.64], "O115": [-1.65, -2.24, 0.79], "O245": [1.03, -2.05, 2.05], "O155": [-2.58, 0.15, 1.69], "Ga107": [-2.4, -1.71, -1.08], "O124": [0.66, 1.73], "Al234": [-0.18, -3.22, 1.06], "In90": [0.4, 0.5, -3.36], "Al243": [-2.54, -1.55, 2.15], "As92": [-1.01, -1.66, -3.16], "Al189": [-0.54, 3.64, 1.17], "Ga101": [3.23, -1.53, -1.57], "As108": [-3.79, 0.4, -0.94], "O111": [-1.2, 0.16], "Al148": [-0.16, 2.1, 3.76], "O187": [-1.28, 3.1, 2.73], "Ga100": [3.66, -1.54], "O262": [-4.04, 2.5, 1.89], "Al168": [-3.01, 3.32, 2.93], "O227": [-3.51, 2.68, 4.48], "Al210": [5.33, 2.95, 1.94], "O199": [-3.45, 5.08, 2.94], "O217": [-5.86, 4.35, 1.26], "Al125": [-5.15, 5.35, 2.4], "Al123": [-3.48, 3.66, 6.04], "O214": [-2.43, 5.11, 5.57], "O159": [-0.14, -6.26, 6.17], "O130": [-2.61, -4.95, 7.18], "Al167": [-1.73, 5.99, 6.97], "O150": [-3.79, 4.88, 7.72], "Al127": [-5.53, 5.22, 7.09], "O151": [-1.29, 6.02, 8.66], "Al143": [-3.5, 4.92, 9.48]}}, "change of HSE06's formation energy in a cell of twice the area, eV": 0.04}, {"charge": "−2", "in_HSE06": {"net_spin_moment_mu_B": 0, "atoms": [{"atom": "O263", "bonds_angstrom": {"Al243": 1.731, "Al234": 1.763, "Al160": 1.978}, "bond_angles_degrees": [92.5, 96.7, 118.3], "iao_charge": -0.94}, {"atom": "As97", "bonds_angstrom": {"Ga101": 2.497, "Ga98": 2.504, "In85": 2.57}, "bond_angles_degrees": [94.3, 96.9, 116.2], "iao_charge": -0.29, "iao_charge_in_the_clean_stack": -0.24}, {"atom": "Al234", "bonds_angstrom": {"O263": 1.763, "O113": 1.812, "O176": 1.813, "O115": 1.899}, "bond_angles_degrees": [84.4, 98.1, 101.7, 104.0, 117.4, 135.4], "iao_charge": 1.31, "iao_charge_in_the_clean_stack": 1.15}, {"atom": "O115", "bonds_angstrom": {"Al238": 1.864, "Al234": 1.899, "Ga107": 2.055}, "bond_angles_degrees": [103.7, 113.2, 133.3], "iao_charge": -0.83, "iao_charge_in_the_clean_stack": -0.87}, {"atom": "Al243", "bonds_angstrom": {"O263": 1.731, "O155": 1.757, "O211": 1.758, "O260": 1.782}, "bond_angles_degrees": [89.9, 95.9, 108.6, 110.7, 122.2, 129.7], "iao_charge_in_the_clean_stack": 1.35}, {"atom": "O137", "bonds_angstrom": {"Al136": 1.749, "Al216": 1.794, "Al135": 1.995}, "bond_angles_degrees": [87.2, 109.5, 124.9], "iao_charge": -0.9, "iao_charge_in_the_clean_stack": -0.87}, {"atom": "Al249", "bonds_angstrom": {"O192": 1.732, "O248": 1.744, "O241": 1.763, "O200": 1.817}, "bond_angles_degrees": [90.8, 91.7, 102.1, 104.6, 111.0, 149.8], "iao_charge": 1.37, "iao_charge_in_the_clean_stack": 1.35}, {"atom": "Al147", "bonds_angstrom": {"O193": 1.718, "O113": 1.788, "O180": 1.808, "O138": 1.866}, "bond_angles_degrees": [92.7, 98.3, 111.5, 112.3, 118.9, 123.8], "iao_charge": 1.35, "iao_charge_in_the_clean_stack": 1.31}], "new_bonds_angstrom": {"O115–Al238": 1.86, "Al123–O150": 2.08, "Al135–O137": 1.99, "Al160–O263": 1.98, "O176–Al222": 1.8, "Al225–O237": 1.85, "Al234–O263": 1.76, "Al242–O245": 1.88, "Al243–O263": 1.73}, "broken_bonds_angstrom": {"As97–Al234": 3.54, "O115–Al243": 2.95, "O137–Al249": 2.73, "Al147–O176": 3.25, "O150–Al167": 2.49, "Al168–O217": 3.42, "O187–Al238": 3.2, "Al205–O237": 2.85, "Al234–O245": 3.45, "Al238–O262": 3.75, "Al240–O246": 3.17}, "largest_move_of_a_host_atom_angstrom": {"within 5 Å": 1.29, "beyond": 1.18}, "included_correction_for_periodic_images_eV": 0.34, "near_atoms_angstrom": {"Al238": [-1.11, 0.22, 1.03], "O115": [-0.96, -1.51, 0.37], "O114": [-1.11, 1.81, 0.16], "As102": [1.94, 0.64, -1.11], "O232": [-0.02, 0.58, 2.44], "Ga107": [-2.22, -1.26], "O155": [-2.74, -0.06, 1.76], "Al258": [1.54, -0.18, 2.87], "In90": [0.67, 0.55, -3.31], "O245": [2.1, -1.67, 2.26], "Al234": [-0.8, -3.22, 1.19], "O124": [2.88, 0.83, 2.13], "As92": [-0.89, -3.32], "Ga101": [3.18, -1.44, -1.45], "As108": [-3.82, 0.39, -1.0], "Al243": [-2.9, -1.6, 2.6], "As97": [-3.59, -0.95], "O111": [4.05, -1.2, 0.22], "O176": [-3.29], "O263": [-2.25, -3.15, 2.19], "O260": [-1.87, -1.55, 4.05], "In85": [0.73, -3.63, -3.19], "O193": [-0.79, 4.87, 0.6], "O113": [-0.82, -4.94, 0.62], "Al160": [-1.34, -3.32, 3.94], "O211": [-4.58, -2.12], "Al136": [2.32, 1.86, 5.54], "Al147": [-0.2, 6.15], "O180": [1.54, 5.92, 2.01], "Ga98": [3.31, -5.69, -1.31], "O138": [-0.75, 5.98, 3.36], "O241": [5.6, 2.81, 3.68], "O137": [3.4, 3.17, 5.94], "Al249": [5.52, 4.29, 4.63], "Al135": [2.85, 5.08, 6.15], "O248": [-5.18, 3.97, 5.9], "O192": [-5.66, 5.63, 3.75], "O200": [4.57, 5.43, 5.69], "Al216": [3.72, 3.16, 7.7]}}, "change of HSE06's formation energy in a cell of twice the area, eV": -0.53, "higher_forms_without_the_electronic_search": {"r²SCAN": [{"eV_higher": 0.41, "net_spin_moment_mu_B": 0, "new_bonds_angstrom": {"O115–Al238": 1.83, "Al135–O137": 2.01, "Al160–O263": 1.92, "Al173–O246": 2.12, "O176–Al222": 1.89, "Al225–O237": 1.88, "Al234–O263": 1.8, "Al243–O263": 1.72}, "broken_bonds_angstrom": {"As97–Al234": 3.21, "O115–Al243": 2.98, "Al127–O196": 2.75, "O137–Al249": 2.54, "Al168–O217": 3.51, "O187–Al238": 3.1, "Al205–O237": 2.73, "Al238–O262": 3.82, "Al240–O246": 3.73}}, {"eV_higher": 0.58, "net_spin_moment_mu_B": 0, "new_bonds_angstrom": {"As102–Al258": 2.61, "O115–Al238": 1.88, "Al123–O150": 2.05, "Al160–O263": 2.05, "O176–Al222": 1.83, "Al222–O256": 2.12, "Al225–O237": 1.85, "Al234–O263": 1.75, "Al242–O245": 1.86, "Al243–O263": 1.73}, "broken_bonds_angstrom": {"As97–Al234": 3.57, "O115–Al243": 3.01, "O137–Al249": 2.63, "Al147–O176": 3.24, "O150–Al167": 2.48, "Al168–O217": 3.46, "O187–Al238": 3.2, "Al205–O237": 2.95, "Al234–O245": 3.46, "Al238–O262": 3.5, "Al240–O246": 3.24, "O256–Al258": 3.57}}, {"eV_higher": 0.83, "net_spin_moment_mu_B": 0, "new_bonds_angstrom": {"As102–Al258": 2.72, "Ga107–O263": 2.05, "Al123–O150": 2.08, "Al135–O137": 1.99, "Al222–O256": 1.99, "Al225–O237": 1.88, "Al238–O263": 1.76, "Al258–O263": 1.9}, "broken_bonds_angstrom": {"As97–Al234": 3.27, "O137–Al249": 2.77, "O150–Al167": 2.49, "Al168–O217": 3.56, "O187–Al238": 2.77, "Al205–O237": 2.82, "Al238–O262": 3.34, "Al240–O246": 3.68, "O256–Al258": 3.69}}]}}], "to_add_to_HSE06's_formation_energies_eV": {"with O from amorphous Al₂O₃ that is in equilibrium with the element Al": 5.0}, "charges_tried_and_not_held": {"HSE06": {"+1": "the charge or a change of bonds went elsewhere in the stack"}, "r²SCAN": {"+2": "a hole lay in the stack's own filled states, wholly or in part"}}, "agreement_of_the_functionals": {"formation_energies_of_one_sign": "3 of 3"}, "run_times": ["r²SCAN relaxation in our DFT code (262 atoms): 150 s on 16 vCPUs (AMD EPYC).", "search of the defect's forms with the learned potential PET-MAD, 2 runs (263 atoms): 657 to 737 s each on 16 vCPUs (AMD EPYC).", "r²SCAN single point with a search for lower states in our DFT code (262 atoms): 126 s on 32 vCPUs (AMD EPYC).", "r²SCAN rough single points on the proposed forms in our DFT code, 7 runs (263 atoms): 64 to 337 s each on 16 vCPUs (AMD EPYC 9755, Intel Xeon 6975P-C).", "r²SCAN relaxation in our DFT code, 27 runs (262 to 263 atoms): 15 to 40 s each on one H100.", "relaxations with a learned potential, and not DFT, 6 runs (263 atoms): 9 to 15 s each on one shared H100.", "r²SCAN single point with a search for lower states in our DFT code, 5 runs (263 atoms): 16 to 21 s each on one H100.", "HSE06 relaxation in our DFT code, 2 runs (262 to 524 atoms): 30 to 64 s each on one H200.", "HSE06 single point with a search for lower states in our DFT code (262 atoms): 59 s on one H200.", "HSE06 relaxation in our DFT code, 7 runs (263 to 525 atoms): 27 to 170 s each on one H100.", "HSE06 single point with a search for lower states in our DFT code, 5 runs (263 atoms): 56 to 66 s each on one H100.", "HISS single point with a search for lower states in our DFT code, 4 runs (262 to 263 atoms): 75 to 88 s each on one H100.", "TASK single point with a search for lower states in our DFT code, 3 runs (263 atoms): 17 to 23 s each on one H100.", "TASK single point with a search for lower states in our DFT code (262 atoms): 118 s on 32 vCPUs (AMD EPYC)."]}